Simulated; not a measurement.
{"reaction": "MoCl5(SMe2) → MoCl5 + Me2S", "what": "Loss of SMe2 from pentachloro(dimethyl sulfide)molybdenum as a neutral molecule, in the gas", "ligands": {"SMe2": "dimethyl sulfide"}, "about": "Each species is calculated as one uncharged molecule in vacuum, in its lowest form found, whatever its form in a real solid, liquid or vapour. Molecules are chosen to fill series, and some have never been made.", "series": ["Loss of SMe2 from MCl5(SMe2) as a neutral molecule, in the gas", "Loss of L from MoCl5L as a neutral molecule, in the gas"], "method": {"program": "The DFT code, in Gaussian basis sets, with all electrons and scalar relativity (X2C).", "structures": "Shapes, conformers and spins were searched with the learned potential OrbMol-v2. The lowest few of each spin were then relaxed in PBE0-D3(BJ), which also gave the harmonic vibrations. That used x2c-TZVPPall on C and H, and the energies' basis on other atoms.", "energies": "Single points on those structures, each with a search for lower electronic states, in x2c-TZVPPall (quadruple zeta from K on) with added diffuse functions, and with no counterpoise correction. Open shells are unrestricted, and so is a singlet where that lowers it. Each species has the spin that is lowest in ωB97M-V, which is the main method. ωB97M(2) is a double hybrid. Its second-order term can fail badly for a partly filled d shell, above all in the first row.", "CCSD(T)": "On restricted Hartree–Fock orbitals, in x2c-TZVPPall, plus MP2's change on going to x2c-QZVPPall with added diffuse functions. Hf to Hg instead have cc-pwCVTZ-PP and cc-pwCVQZ-PP, with core potentials. The valence is correlated, with any shells just under it, and the rest is frozen. It isn't extrapolated to a complete basis.", "thermal_terms": "An ideal gas at 1 bar, of rigid rotors with PBE0-D3(BJ)'s unscaled harmonic vibrations. The entropy of modes under about 100 cm⁻¹ is damped by Grimme's formula. Only one conformer counts, so entropies and free energies of floppy molecules are rough. All the methods share these terms, and the spin–orbit shift.", "charges_and_bond_orders": "Intrinsic charges and spin populations come from the DFT code's own form of intrinsic atomic orbitals, and bond orders are Wiberg–Mayer indices in similar orbitals.", "spin_orbit_coupling": "Its shift is that of self-consistent two-component PBE0, in a triple-zeta basis with spin–orbit core potentials on heavy atoms. A light degenerate radical has its first-order lowering instead, and a free F, Cl or Br atom has its hydride's shift plus that lowering (an atom's from the DFT code's built-in PBE atom)."}, "check_against_measurements": "On 25 measured binding enthalpies of neutral ligands (mostly CO on transition metals, and amines and ethers on group 13), ωB97M-V is off by a mean of 13 kJ/mol (12%), and misses the marks that were set beforehand. Its changes between like molecules are 52% off, and 23 of the 27 clear ones have the right sign. The other methods' mean errors are PBE0-D3(BJ) 14% (a miss), r²SCAN-D4 17% (a miss), ωB97M(2) 27% (a miss), CCSD(T) 9.9% on 18. CCSD(T)'s leaves out 2 cases with a free Cu atom or opposed spins, withheld by a rule made after this check showed that such values can be far off.", "check_of_the_search": "Of 139 random reactions that were searched again, with 2.5 times the effort and other random starts, 0 of 263 species and 2 of 32 saddles came out over 4 kJ/mol lower. The largest fall in a barrier was 41 kJ/mol (13%). The reaction enthalpies moved by a mean of 0.1 kJ/mol (0.04%). That leaves out 1 whose repeat hadn't ended.", "products_less_reactants": {"enthalpy_at_298_K_kJ_per_mol": {"ωB97M-V": 79.8, "PBE0-D3(BJ)": 86.7, "r²SCAN-D4": 82.2, "ωB97M(2)": 88.3, "CCSD(T)": 84.1}, "agreement": "The 5 values agree on its sign. They span 8 kJ/mol, or 11% of ωB97M-V's.", "its_parts_kJ_per_mol": {"ωB97M-V electronic energy": 86.4, "spin–orbit shift": -0.6, "PBE0-D3(BJ) zero-point energy": -5.8, "heating to 298 K": -0.1}, "PBE0-D3(BJ)_entropy_at_298_K_J_per_mol_K": 164, "ωB97M-V_Gibbs_energy_at_1_bar_kJ_per_mol": {"298 K": 31, "500 K": -3, "700 K": -36}, "D3(BJ)_dispersion's_part_of_PBE0's_value_kJ_per_mol": 29.2}, "the_broken_bond_in_PBE0-D3(BJ)": {"ligand": "SMe2", "distances_Å": {"Mo–S": 2.644}, "bond_order": 0.4, "relaxed_force_constant_N_per_m": 71, "ligand's_intrinsic_charge_e": 0.29, "ligand's_Bader_charge_e": 0.21, "electronic_energy_to_part_the_unrelaxed_fragments_kJ_per_mol": 143, "their_relaxation_afterwards_kJ_per_mol": {"the rest": -47, "the ligand": -2}}, "ceilings_on_the_rate": {"method": "A rough ceiling, as no path was searched: the equilibrium constant, times the rate at which the two products would rejoin if every collision of hard spheres 5 Å across did so, and at most kT/h. A barrier to rejoining, a change of spin or the need to line up makes the real rate lower, perhaps by powers of ten. It's the forward rate alone, in the high-pressure limit, so a small molecule at a reactor's pressure can be far slower, and a surface far faster. The rates aren't checked against measurements, and an error of 10 kJ/mol changes one 8-fold at 300 °C. The methods share their entropies, whose error can be tenfold too, and isn't in the spread.", "200 °C": {"log10_of_the_rate_per_s": {"ωB97M-V": 9.6, "PBE0-D3(BJ)": 8.8, "r²SCAN-D4": 9.3, "ωB97M(2)": 8.6, "CCSD(T)": 9.1}, "spread_across_methods_in_powers_of_ten": 0.9, "in_ωB97M-V": {"set_by": "the products' parting", "ΔH_kJ_per_mol": 78, "log10_of_the_prefactor_of_exp(−ΔH/RT)_per_s": 18.1}}, "300 °C": {"log10_of_the_rate_per_s": {"ωB97M-V": 11.1, "PBE0-D3(BJ)": 10.4, "r²SCAN-D4": 10.8, "ωB97M(2)": 10.3, "CCSD(T)": 10.7}, "spread_across_methods_in_powers_of_ten": 0.8, "in_ωB97M-V": {"set_by": "the products' parting", "ΔH_kJ_per_mol": 76, "log10_of_the_prefactor_of_exp(−ΔH/RT)_per_s": 18.0}}, "400 °C": {"log10_of_the_rate_per_s": {"ωB97M-V": 12.1, "PBE0-D3(BJ)": 11.6, "r²SCAN-D4": 11.9, "ωB97M(2)": 11.5, "CCSD(T)": 11.8}, "spread_across_methods_in_powers_of_ten": 0.7, "in_ωB97M-V": {"set_by": "the products' parting", "ΔH_kJ_per_mol": 75, "log10_of_the_prefactor_of_exp(−ΔH/RT)_per_s": 17.9}}}, "species": [{"species": "MoCl5(SMe2)", "name": "pentachloro(dimethyl sulfide)molybdenum", "formula": "C2H6Cl5MoS", "spin": "doublet", "⟨S²⟩_in_ωB97M-V": 0.757, "starts_relaxed": {"by the learned potential": 40, "by DFT, until clearly higher": 2}, "in_PBE0-D3(BJ)": {"bonds_to_the_centre": [{"ligand": "Cl", "count": 1, "distances_Å": {"Mo–Cl": 2.251}, "bond_order": 0.97, "relaxed_force_constant_N_per_m": 236, "ligand's_intrinsic_charge_e": -0.24}, {"ligand": "Cl", "count": 2, "distances_Å": {"Mo–Cl": 2.316}, "bond_order": 0.82, "relaxed_force_constant_N_per_m": 185, "ligand's_intrinsic_charge_e": -0.35}, {"ligand": "Cl", "count": 1, "distances_Å": {"Mo–Cl": 2.263}, "bond_order": 0.96, "relaxed_force_constant_N_per_m": 207, "ligand's_intrinsic_charge_e": -0.23}, {"ligand": "Cl", "count": 1, "distances_Å": {"Mo–Cl": 2.289}, "bond_order": 0.9, "relaxed_force_constant_N_per_m": 186, "ligand's_intrinsic_charge_e": -0.28}, {"ligand": "SMe2", "count": 1, "distances_Å": {"Mo–S": 2.644}, "bond_order": 0.4, "relaxed_force_constant_N_per_m": 71, "ligand's_intrinsic_charge_e": 0.29}], "angles_degrees": {"Cl–Mo–Cl": [89, 90, 92, 96, 102, 162, 176], "Cl–Mo–S": [80, 82, 88, 178]}, "centre's_charge_e": {"intrinsic": 1.18, "Bader": 2.11}, "centre's_intrinsic_spin_population": 0.89, "dipole_moment_D": 5.44, "highest_filled_level_eV": -7.29, "orbital_gap_eV": 2.48, "zero_point_energy_kJ_per_mol": 222.3, "entropy_at_298_K_J_per_mol_K": 520, "strongest_harmonic_infrared_bands_[cm⁻¹,km/mol]": [[372, 236], [396, 266], [994, 19], [1456, 22], [1468, 18]], "atoms_Å": "Mo 0.000 0.000 0.000; Cl -1.789 1.159 -0.725; Cl 1.467 1.584 -0.838; Cl -1.338 -1.681 0.864; Cl 0.456 -1.320 -1.781; Cl 0.118 0.976 2.066; C 1.620 -2.032 2.503; S 2.096 -1.315 0.932; C 3.283 -0.096 1.491; H 1.207 -1.266 3.158; H 2.501 -2.492 2.948; H 0.866 -2.787 2.298; H 4.110 -0.620 1.969; H 3.636 0.438 0.612; H 2.812 0.602 2.182"}}, {"species": "MoCl5", "name": "molybdenum pentachloride", "formula": "Cl5Mo", "spin": "doublet", "⟨S²⟩_in_ωB97M-V": 0.757, "starts_relaxed": {"by the learned potential": 16, "by DFT, until clearly higher": 6}, "in_PBE0-D3(BJ)": {"bonds_to_the_centre": [{"ligand": "Cl", "count": 2, "distances_Å": {"Mo–Cl": 2.229}, "bond_order": 1.02, "relaxed_force_constant_N_per_m": 234, "ligand's_intrinsic_charge_e": -0.21}, {"ligand": "Cl", "count": 2, "distances_Å": {"Mo–Cl": 2.291}, "bond_order": 0.89, "relaxed_force_constant_N_per_m": 210, "ligand's_intrinsic_charge_e": -0.31}, {"ligand": "Cl", "count": 1, "distances_Å": {"Mo–Cl": 2.205}, "bond_order": 1.07, "relaxed_force_constant_N_per_m": 226, "ligand's_intrinsic_charge_e": -0.17}], "angles_degrees": {"Cl–Mo–Cl": [89, 93, 119, 121, 174]}, "centre's_charge_e": {"intrinsic": 1.2, "Bader": 2.09}, "centre's_intrinsic_spin_population": 0.89, "dipole_moment_D": 0.82, "highest_filled_level_eV": -7.73, "orbital_gap_eV": 2.44, "zero_point_energy_kJ_per_mol": 17.7, "entropy_at_298_K_J_per_mol_K": 401, "strongest_harmonic_infrared_bands_[cm⁻¹,km/mol]": [[151, 13], [180, 4], [396, 198], [429, 148], [452, 115]], "atoms_Å": "Mo 0.000 0.000 0.000; Cl -1.721 0.029 -1.417; Cl -1.262 -1.284 1.418; Cl 0.102 1.559 1.590; Cl 1.571 -1.539 -0.168; Cl 1.106 1.438 -1.401"}}, {"species": "Me2S", "name": "dimethyl sulfide", "formula": "C2H6S", "smiles": "CSC", "spin": "singlet"}], "run_times": ["search over shapes, conformers and spins, with the learned potential OrbMol-v2, 3 runs (6 to 15 atoms): 14 to 87 s each on 4 vCPUs (AMD EPYC).", "PBE0-D3(BJ) relaxations and vibrations, in the DFT code (15 atoms): 1,954 s on 8 vCPUs (AMD EPYC).", "single points in four functionals, with PBE0's charges and bond orders, in the DFT code (15 atoms): 401 s on 8 vCPUs (AMD EPYC).", "PBE0-D3(BJ) relaxations and vibrations, in the DFT code, 2 runs (6 to 9 atoms): 12 to 1,957 s each on 4 vCPUs (AMD EPYC).", "single points in four functionals, with PBE0's charges and bond orders, in the DFT code, 2 runs (6 to 9 atoms): 29 to 144 s each on 4 vCPUs (AMD EPYC).", "PBE0 single points without and with spin–orbit coupling, in the DFT code (15 atoms): 113 s on 8 vCPUs (AMD EPYC).", "CCSD(T) in a triple-zeta basis, and MP2 in a quadruple-zeta one, in the DFT code (15 atoms): 208 s on one H200.", "PBE0 single points without and with spin–orbit coupling, in the DFT code, 2 runs (6 to 9 atoms): 4 to 94 s each on 4 vCPUs (AMD EPYC).", "CCSD(T) in a triple-zeta basis, and MP2 in a quadruple-zeta one, in the DFT code (6 atoms): 484 s on 16 vCPUs (AMD EPYC).", "CCSD(T) in a triple-zeta basis, and MP2 in a quadruple-zeta one, in the DFT code (9 atoms): 10 s on 8 vCPUs (AMD EPYC).", "PBE0-D3(BJ) single points of the two unrelaxed fragments, in the DFT code (6 atoms): 14 s on 8 vCPUs (AMD EPYC)."]}